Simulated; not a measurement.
{"formula": "C20H12Cl4N2O2", "space_group": "P-1", "property": "band gap", "method": {"name": "HSE06, without phonons or spin–orbit coupling, but for the values that name the coupling", "program": "dft", "known_error": "In our tests on crystals of molecules or rare-gas atoms, HSE06's gap was 2 to 4.6 eV narrower than our G₀W₀'s and 3.8 narrower than one measured band gap, though 0.3 above one edge of absorption."}, "notes": ["Coordinates of k are in the reciprocal axes of the conventional cell."], "structure": {"cell": {"a": 7.189, "b": 8.231, "c": 8.686, "alpha": 73.85, "beta": 67.6, "gamma": 79.12}, "sites": [["C", "2i", 0.0009, 0.0111, 0.2324], ["C", "2i", 0.0699, 0.3076, 0.1406], ["C", "2i", 0.0799, 0.6622, 0.7112], ["C", "2i", 0.1105, 0.143, 0.1122], ["C", "2i", 0.1481, 0.9556, 0.6199], ["C", "2i", 0.193, 0.7921, 0.587], ["C", "2i", 0.2655, 0.1092, 0.9617], ["C", "2i", 0.4015, 0.6289, 0.0851], ["C", "2i", 0.4237, 0.651, 0.9145], ["C", "2i", 0.4776, 0.4782, 0.1712], ["H", "2i", 0.0313, 0.8837, 0.2113], ["H", "2i", 0.1567, 0.4092, 0.0488], ["H", "2i", 0.3272, 0.7295, 0.1519], ["H", "2i", 0.3652, 0.7696, 0.8486], ["H", "2i", 0.411, 0.8474, 0.3671], ["H", "2i", 0.4599, 0.4632, 0.3041], ["O", "2i", 0.3319, 0.7531, 0.4469], ["N", "2i", 0.3909, 0.0814, 0.8383], ["Cl", "2i", 0.1326, 0.4618, 0.6712], ["Cl", "2i", 0.2794, 0.1186, 0.4682]], "relaxed_in": "r²SCAN+rVV10", "starting_structure": "a measured one from the Crystallography Open Database"}, "values": {"band_gap_eV": 4.22, "gap_type": "direct", "valence_top_at": "zone-boundary point k = (0.5, 0, 0.5)", "conduction_bottom_at": "zone-boundary point k = (0.5, 0, 0.5)", "least_direct_gap_eV": 4.22, "band_gap_with_spin_orbit_eV": 4.22}, "ground_state": {"method": "r²SCAN+rVV10", "program": "dft", "energy_above_hull_meV_per_atom": 329, "band_gap_eV": 3.44, "magnetic_order": "none"}, "notes_on_the_results": {"notes": ["Spin–orbit coupling doesn't change the gap in r²SCAN on this structure, and so is taken not to change HSE06's.", "The remaining notes are on the crystal's structure and ground state.", "Its volume ends 6% smaller than in the measured structure from which it began. The calculation leaves out thermal and zero-point expansion."]}, "run_times": {"this_property": ["HSE06 single point with band energies (40 atoms, 12 k-points, bands at 7 k-points): 16 s on 16 vCPUs (AMD EPYC).", "r²SCAN single point, 2 runs (40 atoms): 12 s (24 k-points) and 23 s (96 k-points) on 16 vCPUs (Intel Xeon).", "r²SCAN single point with band energies, 2 runs (40 atoms, 24 k-points): 16 s (bands at 38 k-points) and 34 s (bands at 117 k-points) on 16 vCPUs (Intel Xeon).", "r²SCAN+SOC single point with band energies (40 atoms, 24 k-points, with a search for the band edges over many further k-points): 16 s on 16 vCPUs (AMD EPYC).", "Together these used 31 vCPU-minutes.", "Of these, the runs added for a study of the band edges with spin–orbit coupling (methods run: r²SCAN, r²SCAN+SOC) used 27 vCPU-minutes.", "A calculation may also rest on runs that weren't added for it."]}}